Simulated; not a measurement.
{"formula": "TiTaW3", "space_group": "Cm", "property": "Bader charges", "method": {"name": "r²SCAN, with Bader's analysis of the density", "program": "our DFT code", "known_error": "In our tests on over 100 crystals, our DFT code's and VASP's mean charges of an element differed by 0.01 e in the median, and by about 0.3 e at most, in perchlorates, where our DFT code's match a calculation with all the electrons."}, "notes": ["Sites are numbered by element in the order of the structure's list, and are given only where an element's atoms differ by 0.05 e or more.", "A Bader charge is not an oxidation state: in a salt it's usually smaller, and in an alloy it also counts how the atoms share the space.", "Our own script averages the atoms' charges, and gives any maximum of the density on a bond between two like atoms of a non-metal or metalloid to those atoms.", "Electrons between the atoms, as in an electride, count as an atom's unless the density has a maximum there.", "The values leave out spin–orbit coupling."], "values": {"mean_charges_e": {"Ti": 1.21, "Ta": 0.6, "W": -0.6}, "charges_of_unlike_sites_e": {"Ta1": 0.67, "Ta2": 0.52, "W1": -0.64, "W2": -0.71, "W3": -0.63, "W4": -0.35, "W5": -0.76, "W6": -0.52}, "mean_basin_volumes_Å3": {"Ti": 10.1, "Ta": 15.2, "W": 18.8}}, "structure": {"cell": {"a": 13.115, "b": 4.528, "c": 5.54, "beta": 97.91}, "sites": [["Ti", "2a", 0, 0, 0], ["Ti", "2a", 0.3913, 0, 0.7956], ["Ta", "2a", 0.1947, 0, 0.3963], ["Ta", "2a", 0.7945, 0, 0.0961], ["W", "2a", 0.1929, 0, 0.8941], ["W", "2a", 0.4006, 0, 0.2976], ["W", "2a", 0.5912, 0, 0.198], ["W", "2a", 0.5965, 0, 0.7004], ["W", "2a", 0.7971, 0, 0.5969], ["W", "2a", 0.9905, 0, 0.5019]], "relaxed_in": "r²SCAN", "starting_structure": "a calculated one from the Alexandria database"}, "ground_state": {"method": "r²SCAN", "program": "our DFT code", "energy_above_hull_meV_per_atom": 36, "magnetic_order": "none"}, "run_times": {"this_property": ["Our DFT code, r²SCAN single point with Bader charges (10 atoms, 576 k-points): 31 s on 16 vCPUs (AMD EPYC)."]}}